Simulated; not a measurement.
{"formula": "C24H42Br2N2S2Si2", "space_group": "P-1", "property": "effective masses", "method": {"name": "r²SCAN+rVV10 without spin–orbit coupling or phonons, as the bare bands' conductivity masses, averaged over each edge's carriers at 300 K", "program": "The DFT code and BoltzTraP2 26.3.1"}, "notes": ["A carrier's mass is the harmonic mean over directions.", "The distance to the next band is the least at one k-point, among the states within 0.1 eV of the edge.", "A density-of-states mass gives the effective density of states at 300 K, and can lie under the conductivity mass where a band isn't parabolic.", "Values are capped at 50 mₑ. A heavier mass is only rough, and the interpolation's noise can make it far too light.", "Coordinates of k are in the reciprocal axes of the conventional cell.", "The remaining notes are on the crystal's structure and ground state.", "In a crystal of molecules, the gap in r²SCAN+rVV10 was typically 35 to 45% narrower than by G₀W₀ in our tests."], "structure": {"cell": {"a": 7.45, "b": 7.767, "c": 13.93, "alpha": 95.3, "beta": 91.71, "gamma": 118.28}, "sites": [["N", "2i", 0.1447, 0.2327, 0.3521], ["H", "2i", 0.0375, 0.1244, 0.822], ["H", "2i", 0.0121, 0.1171, 0.0639], ["H", "2i", 0.0875, 0.771, 0.1076], ["H", "2i", 0.1258, 0.4081, 0.6125], ["H", "2i", 0.0864, 0.4585, 0.0523], ["H", "2i", 0.1344, 0.2072, 0.6586], ["H", "2i", 0.1589, 0.7675, 0.2815], ["H", "2i", 0.1782, 0.3651, 0.8829], ["H", "2i", 0.1994, 0.929, 0.8154], ["H", "2i", 0.2287, 0.1973, 0.1461], ["H", "2i", 0.2591, 0.2462, 0.0248], ["H", "2i", 0.3047, 0.4505, 0.7097], ["H", "2i", 0.2802, 0.7872, 0.9542], ["H", "2i", 0.2782, 0.8514, 0.6472], ["H", "2i", 0.4048, 0.691, 0.8779], ["H", "2i", 0.39, 0.7465, 0.146], ["H", "2i", 0.4288, 0.7566, 0.6974], ["H", "2i", 0.4644, 0.6136, 0.0616], ["H", "2i", 0.4737, 0.5858, 0.1857], ["H", "2i", 0.5072, 0.9471, 0.9047], ["H", "2i", 0.4978, 1.0065, 0.7254], ["Si", "2i", 0.0145, 0.4211, 0.2206], ["C", "2i", 0.0058, 0.6595, 0.2481], ["C", "2i", 0.0323, 0.2611, 0.8427], ["C", "2i", 0.148, 0.3527, 0.6788], ["C", "2i", 0.1611, 0.3995, 0.3276], ["C", "2i", 0.1665, 0.4332, 0.1124], ["C", "2i", 0.166, 0.2376, 0.0854], ["C", "2i", 0.2399, 0.8109, 0.7999], ["C", "2i", 0.2831, 0.2663, 0.4257], ["C", "2i", 0.3637, 0.8087, 0.8892], ["C", "2i", 0.3672, 0.8579, 0.7124], ["C", "2i", 0.385, 0.6044, 0.1274], ["C", "2i", 0.4181, 0.4605, 0.4622], ["S", "2i", 0.3528, 0.6056, 0.3969], ["Br", "2i", 0.2775, 0.044, 0.4718]], "relaxed_in": "r²SCAN+rVV10", "starting_structure": "a measured one from the Crystallography Open Database"}, "values": {"electron_mass_mₑ": 10, "electron_masses_by_direction_mₑ": {"at 9° from [110]": 4.5, "at 13° from [1−10]": 17, "at 6° from the normal to the ab plane": "over 50"}, "electron_density_of_states_mass_mₑ": 6.5, "effective_density_of_conduction_states_at_300_K_per_cm3": 4.2e+20, "conduction_bottom_at": "zone-boundary point k = (0, 0, 0.5)", "distance_to_the_next_conduction_band_eV": 0.89, "hole_mass_mₑ": 34, "hole_masses_by_direction_mₑ": {"at 16° from the normal to the ac plane": 23, "at 12° from a": 34, "at 5° from the normal to the ab plane": "over 50"}, "hole_density_of_states_mass_mₑ": 12, "effective_density_of_valence_states_at_300_K_per_cm3": 1e+21, "valence_top_at": "near k = (0.34, 0.32, −0.54)", "distance_to_the_next_valence_band_eV": 0.83}, "ground_state": {"method": "r²SCAN+rVV10", "program": "dft", "energy_above_hull_meV_per_atom": 180, "magnetic_order": "none"}, "notes_on_the_results": {"notes": ["Electrons, whose edge lies at the zone-boundary point k = (0, 0, 0.5): 4.53 mₑ at 9° from [110], 17.0 at 13° from [1−10] and 110 at 6° from the normal to the ab plane, with a harmonic mean of 10.4. Their density-of-states mass, with all bands and valleys, is 6.50 mₑ. At the edge's own wavevector, the next band lies 1.04 eV higher. Among the states within 0.1 eV of the edge, that vertical distance falls to about 0.89 eV.", "Holes, whose edge lies at a point near k = (0.34, 0.32, −0.54): 23.2 mₑ at 16° from the normal to the ac plane, 34.5 at 12° from a and 61 at 5° from the normal to the ab plane, with a harmonic mean of 34.0. Their density-of-states mass, with all bands and valleys, is 11.9 mₑ. At the edge's own wavevector, the next band lies 0.88 eV lower. Among the states within 0.1 eV of the edge, that vertical distance falls to about 0.83 eV."], "on_the_method": {"known_error": "We have no test on crystals of molecules or on bands as narrow as its electrons' and holes', whose masses depend strongly on the functional, and whose real carriers often hop as small polarons."}}, "run_times": {"this_property": ["r²SCAN+rVV10 single point with band energies, 5 runs (74 atoms, 18 k-points): from 12 s (bands at 1 k-point) to 1.9 min (bands at 320 k-points) on 16 vCPUs, summing to 3.7 min.", "BoltzTraP2, band interpolation and Boltzmann transport (74 atoms, 2 bands, 83 irreducible k-points): 2 s on 4 vCPUs (AMD EPYC).", "Together these used 59 vCPU-minutes."]}}